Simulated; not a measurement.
{"formula": "CdVO3", "space_group": "Pnma", "property": "magnetic ordering temperature, exchange couplings and magnons", "method": {"name": "r²SCAN+U (U = 1 eV on V) fit to collinear orders' energies, with a classical Monte Carlo", "program": "The DFT code and UppASD 6.0.2", "known_error": "On oxides and fluorides with a U it was mostly too low, and came within a quarter of the measured ordering temperature for 7 of 9 in our first test but only 1 of 11 in a second, where it gave 0.1 to 2 times the measured one, and it was far too high for a ferromagnetic iodide."}, "notes": ["The couplings are from the energies of collinear orders, with the relaxed crystal held. 15 runs were made, in cells of up to 40 atoms. The k-meshes have 24 to 40 points.", "The Curie–Weiss temperature is much rougher than an ordering temperature, and can have the wrong sign where couplings compete.", "A coupling's neighbours are the number of such pairs that an atom of its first site has, on average.", "With the same couplings, quantum spins S would have mean-field and Curie–Weiss temperatures (S + 1)/S times as large as these classical ones.", "With a U the couplings and magnons may still be too strong. Classical spins order too low, which can hide that in the temperature.", "The remaining notes are on the crystal's structure and ground state.", "r²SCAN+U can choose the wrong magnetic order, or give one to a crystal that really has none.", "A U can give moments to a compound with one d electron that really has none, as it does the metal SrVO₃, and VO₂, whose ions really pair."], "structure": {"cell": {"a": 14.31, "b": 3.574, "c": 5.254}, "sites": [["Cd", "4c", 0.1802, 0.25, 0.127], ["V", "4c", 0.4186, 0.25, 0.0807], ["O", "4c", 0.056, 0.25, 0.4556], ["O", "4c", 0.3071, 0.25, 0.8874], ["O", "4c", 0.3889, 0.25, 0.3878]], "relaxed_in": "r²SCAN+U (U = 1 eV on V)", "starting_structure": "a measured one from the Crystallography Open Database"}, "values": {"curie_temperature_K": 33, "mean_field_temperature_K": 65, "curie_weiss_temperature_K": 65, "model_keeps_the_order": true, "magnon_bandwidth_meV": 59, "spin_wave_stiffness_meV_Å2": 50, "exchange_stiffness_pJ_per_m": 0.3, "mean_spins_with_what_they_induce_μB": {"V": 1.0}, "chief_couplings": [{"pair": "V–V", "distance_Å": 3.05, "neighbours": 2, "J_meV": 6.17}, {"pair": "V–V", "distance_Å": 3.57, "neighbours": 2, "J_meV": 0.92}, {"pair": "V–V", "distance_Å": 5.25, "neighbours": 2, "J_meV": 0.92}, {"pair": "V–V", "distance_Å": 5.78, "neighbours": 4, "J_meV": 0.17}, {"pair": "V–V", "distance_Å": 6.35, "neighbours": 4, "J_meV": 0.04}]}, "measured": ["The measured magnetic order is ferromagnetic, at 2 K, by SQUID magnetometry, on a polycrystal (Tsirlin et al., arXiv:1104.2495, 2011).", "The measured Curie temperature is 24 K (quoted by Tsirlin et al., arXiv:1104.2495, 2011).", "The measured Weiss temperature is 46 K, from the magnetic susceptibility, on a polycrystal (Tsirlin et al., arXiv:1104.2495, 2011).", "A real order can be non-collinear, or repeat over a longer distance than any of the few arrangements that are calculated.", "A measured Weiss temperature is the intercept of a fit, and depends on the range that is fitted and on the crystal field as well as on the exchange."], "ground_state": {"method": "r²SCAN+U", "program": "dft", "energy_above_hull_meV_per_atom": 0, "magnetic_order": "ferromagnetic"}, "notes_on_the_results": {"notes": ["They are fitted to E = −Σ J e·e over pairs of unit vectors, so a positive J favours parallel spins. There are 7 couplings, out to 7.4 Å, which take in those of longer bonds. Of the couplings, 2 are too small to tell from none, and taken as none. The fit has no separate term for 4 bonds within that reach. The fit misses the energies by 0.02 meV per spin, where those energies span 15 meV per spin.", "All of one atom's couplings add up to: V +16.8 meV.", "In the model this order is stable against every small turn, so no spiral, canting or other order lies lower.", "The magnons are from linear spin-wave theory without anisotropy. Their stiffness is the geometric mean of three principal values that run from 32 to 67 meV Å²."]}, "run_times": {"this_property": ["r²SCAN+U single point, 4 runs (20 atoms, 40 k-points, spin-polarised): 27 to 57 s each on 4 vCPUs (AMD EPYC), summing to 2.6 min.", "r²SCAN+U single point, 11 runs (40 atoms, spin-polarised): from 16 s to 22 s (both of those: 24 k-points) on 16 vCPUs (AMD EPYC), summing to 3.5 min.", "UppASD, classical Heisenberg Monte Carlo temperature scan with the model's ground state and spin waves (4 spins and 28 couplings per cell, supercells of some thousands of spins): 33 s on 16 vCPUs (AMD EPYC).", "Together these used 76 vCPU-minutes."]}}